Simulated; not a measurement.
{"formula": "Dy5Pd2In4", "space_group": "Pbam", "property": "orbital make-up of the electronic states", "method": {"name": "r²SCAN, with Löwdin's projections of the states", "program": "our DFT code", "known_error": "In our tests on 61 crystals, our DFT code and VASP agreed within 0.05 eV on a centre and 1 point on a share nine times in ten, but another choice of orbitals often changes a share by 10 to 60% of itself, and typically moves a centre by 0.1 eV, or by 0.3 for an early metal's d and 0.7 for a metal's p."}, "notes": ["Our DFT code projects the states on free atoms' orbitals, made orthogonal by Löwdin's method, and our own script averages over energy, so counts and shares are approximate.", "A shell's centre is the mean energy of the middle 80% of its filled states, over all its element's atoms, and its marks are the means around their 10% and 90% points. Its count includes its share of the bonds, so a formally empty shell has one too.", "Energies are from the Fermi level, and states are counted down to −12 eV, or −17 for Dy 5d, In 5s and In 5p. A shell may have gaps between its marks, so its centre is a mean and needn't be a level. Weight in a distant band can pull a mark far out, and the centre too.", "Densities of states are of both spins, and are converged to about 5%, except beside narrow peaks and in dips. Those at the Fermi level are averaged over about 0.1 eV, so beside a steep edge they take in its tail.", "The rest of the states lies in shells that aren't named, such as most elements' outer s, or in no orbital, as between the atoms. Most metals' empty p shells aren't projected on, so their neighbours' counts and shares take in part of that weight.", "The d shell of Dy is wide enough to take in part of the neighbours' states, so its weight in the filled states and at the Fermi level can be too high.", "These states are calculated without spin–orbit coupling, which would split In 5p.", "The remaining notes are on the crystal's structure and ground state.", "Dy is calculated as trivalent, with its 4f electrons held in the core, so their moment and levels are left out. Its PAW file is pslibrary's, regenerated with an added f projector that was set by agreement with VASP."], "structure": {"cell": {"a": 8.021, "b": 18.163, "c": 3.635}, "sites": [["Dy", "2a", 0, 0, 0], ["Dy", "4g", 0.1175, 0.417, 0], ["Dy", "4g", 0.2435, 0.2199, 0], ["Pd", "4h", 0.0269, 0.3046, 0.5], ["In", "4h", 0.0758, 0.8502, 0.5], ["In", "4h", 0.2096, 0.5687, 0.5]], "relaxed_in": "r²SCAN", "starting_structure": "a calculated one from the Materials Project"}, "values": {"filled_shells": {"Dy 5d": {"electrons_per_atom": 2.1, "centre_eV": -2.22, "lower_mark_eV": -5.4, "upper_mark_eV": -0.3}, "Pd 4d": {"electrons_per_atom": 9.2, "centre_eV": -3.7, "lower_mark_eV": -4.3, "upper_mark_eV": -2.8}, "In 5s": {"electrons_per_atom": 1.1, "centre_eV": -5.8, "lower_mark_eV": -7.4, "upper_mark_eV": -2.6}, "In 5p": {"electrons_per_atom": 2.3, "centre_eV": -2.17, "lower_mark_eV": -5.2, "upper_mark_eV": -0.5}}, "states_at_the_fermi_level_per_eV_per_atom": 0.6, "mean_states_per_eV_per_atom_in_ranges_from_the_fermi_level": {"−1.5 to 0 eV": 0.55, "−0.3 to 0 eV": 0.45, "0 to 0.3 eV": 0.58, "0 to 1.5 eV": 0.6}, "shares_at_the_fermi_level_percent": {"Dy 5d": 62, "In 5p": 23, "Pd 4d": 4, "In 5s": 2, "the rest": 10}, "states_at_the_fermi_level_per_eV_per_atom_of_its_element": {"Dy 5d": 0.82, "Pd 4d": 0.12, "In 5s": 0.03, "In 5p": 0.37}}, "ground_state": {"method": "r²SCAN", "program": "our DFT code", "energy_above_hull_meV_per_atom": 0, "magnetic_order_without_4f_moments": "none"}, "notes_on_the_results": {"notes": ["Within 1.5 eV of the Fermi level the density of states, per eV and atom and averaged over about 0.1 eV, is highest (0.82) at the upper end of that range. Within 1.5 eV of the Fermi level it is lowest (0.42) at −0.20 eV."]}, "run_times": {"this_property": ["Our DFT code, r²SCAN single point with density of states (22 atoms, 150 k-points, 576-point k-mesh for the density of states): 2.0 min on 16 vCPUs (AMD EPYC)."]}}